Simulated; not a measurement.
{"property": "XPS core-level shifts at a defect", "host": "silicon", "formula": "Si", "space_group": "Fd-3m", "defect": "Se on a site of Si next to an interstitial H", "symbol": "Se_Si–H_i(+1)", "charge": 1, "series": ["Core-level shifts of Se in silicon", "Core-level shifts of the host's atoms around a guest on a site of Si next to an interstitial H in silicon"], "method": "Every value is calculated by DFT, and not measured, in the plane-wave PAW program VASP 6.6.1. The cell has 216 sites, on a lattice from r²SCAN in our DFT code, with one mean-value k-point, a cutoff of 320 eV and the PAW files H, Se_GW and Si_GW. The start is the lowest state of this charge in an earlier search of many sites, shapes and spins, in r²SCAN and HSE06. Its relaxation is in the meta-GGA r²SCAN, as a closed shell. That state's bonds, charges and core levels are used to choose at most three atoms, within 5.5 Å of the defect. On that structure, r²SCAN, the screened hybrid HSE06 and the GGA PBEsol give each one's binding energy as the difference of two total energies (ΔSCF), without and with a whole core hole. Its electron leaves the cell, the valence electrons relax, and the atoms and the other core electrons are held. The hole has no spin, and there is no spin–orbit coupling. Such an energy holds a constant of the PAW file, so only its shift is given, from a reference in the same supercell. Our own code aligns each cell with the perfect one by its far atoms' core levels, and takes out the potential of a charged defect's images, as Kumagai and Oba's point charges (Phys. Rev. B 89, 195205) in the crystal's calculated static permittivity. The warm-ups start from neutral atoms' density, which in a charged cell draws a harmless warning from VASP's mixer (BRMIX).", "definitions": "A positive shift is to a higher binding energy. It's that between two peaks of one sample, with one Fermi level, in the limit of few defects. A defect that moves the Fermi level also moves all the peaks together, which isn't counted. A charged defect's own potential is counted, with no screening by free carriers or by a nearby defect of the other sign. The initial-state part is from the Kohn–Sham core level in the ground state, and the screening part is the rest, which is negative where the electrons screen the hole better than at the reference. The final state is the one that an SCF with a closed shell reached, and there are no satellites, widths or intensities. Few atoms lie beside a dilute defect, so a shift doesn't show that its peak could be seen. A small v is a vacancy.", "lab_check": "This method missed its lab check, whose mark was a mean miss of 25%. On 36 shifts of a host's atom with one or two known bonds changed, r²SCAN's mean miss was 0.63 eV, or 56% of the measured shifts' mean size (59% in HSE06 and 52% in PBEsol). Of the 34 that were measured at 0.3 eV or more, it gave 33 the right sign and 1 almost no shift, but it gave the smaller shift of Si–H in silicon the wrong sign. All are lines of O, C, Si, Ge or As, so no metal's line was checked, and none was measured at a lone defect in a bulk crystal. They are of the same bond at a surface, at an interface or in a film, where its strain, screening and charge differ. Our shift was too large in 13 of the 14 where our defect was charged (mostly O–H), and too small in 15 of the 22 where it was neutral. On 6 shifts between two forms of a guest, mostly in heavily doped or implanted samples, r²SCAN's mean miss was 2.55 eV (89%), with every sign right. Most of that miss is from two shifts in SiO₂ between forms of opposite charge, which it made about 2.5 times too large.", "known_error": "In our tests in r²SCAN, a cell about twice as large moved 35 shifts at 16 charged defects by a mean 0.02 eV (1.5% of their mean size) and at most 0.08, and 12 shifts at 6 neutral ones by a mean 0.04 eV (6%) and at most 0.15, at a deep defect in silicon. A cutoff of 600 eV with harder PAW files for the light elements moved 20 shifts by a mean 0.01 eV (0.7%). Like atoms' core levels in the perfect cells differ by up to 0.04 eV, and mostly by under 0.01, so a shift of under 0.1 eV means little. Searching 61 defects again, with three times the random moves, found a lower state at 7 of their 183 stable charges (4%).", "notes": ["H has no core level.", "With one k-point, atoms that should be alike beside a deep defect in silicon can differ in their places and shifts, and the most shifted of them is the one given. ", "In our tests on a few gas molecules, the frozen core of this PAW file for Si made Si 2p shifts about 10% larger than all-electron ΔSCF's in PySCF with bonds to F or Cl, and about 20% with bonds to O."], "lines": [{"line": "Se 3d", "atom": "Se1", "which": "the defect's own Se", "neighbours_in_r²SCAN": "4 Si at 2.44 to 3.15 Å", "against": "the line of Se_Si(0) in the same crystal", "note": "With the hole in the reference the far atoms feel only part of the charge that they do of a hole in the perfect crystal (64% in r²SCAN, 72% in HSE06 and 62% in PBEsol). So some charge may have fallen towards that hole, or another final state may lie close by, and this shift is less sure.", "shift_eV": {"r²SCAN": 0.53, "HSE06": 0.58, "PBEsol": 0.46}, "agreement_between_methods": "The three methods agree on the sign. They span 0.12 eV, or 23% of their mean size.", "parts_in_r²SCAN_eV": {"initial_state": 0.29, "screening": 0.24}, "alignment_and_images_included_in_r²SCAN_eV": 0.19, "reference_sites_in_r²SCAN": [{"neighbours": "4 Si at 2.51 to 2.56 Å"}]}, {"line": "Si 2p", "atom": "Si4", "which": "the Si whose bonds the defect changes most, or one of several such, which is on or near a site of its own, 2.4 Å from the nearest part of the defect", "neighbours_in_r²SCAN": "3 Si at 2.34 to 2.36 Å and 1 Se at 2.44 Å", "against": "the line of Si in the perfect crystal", "shift_eV": {"r²SCAN": 1.1, "HSE06": 1.16, "PBEsol": 0.98}, "agreement_between_methods": "The three methods agree on the sign. They span 0.18 eV, or 17% of their mean size.", "parts_in_r²SCAN_eV": {"initial_state": 1.12, "screening": -0.02}, "alignment_and_images_included_in_r²SCAN_eV": 0.21, "reference_sites_in_r²SCAN": [{"neighbours": "4 Si at 2.36 Å"}]}], "structure_in_r²SCAN": {"shape": "One Se lies on a 4-fold site of Si, with 4 Si at 2.44 to 3.15 Å. One H lies between the sites, with 1 Si at 1.52 Å. Those two atoms are 4.66 Å apart.", "largest_force_eV_per_Å": 0.03, "triplet_above_the_closed_shell_at_this_structure_and_k_point_eV": 1.04, "nearest_and_most_shifted_atoms": {"columns": "atom, x, y and z (Å from the defect's middle), and initial-state shift (eV; Se 3d and Si 2p) from its own site in the perfect crystal, or for one of the defect's own atoms from its reference", "rows": ["Se1 -1.350 1.345 -1.345 +0.29", "H2 1.350 -1.344 1.345 –", "Si3 0.468 -0.472 0.472 +0.05", "Si4 -2.768 2.759 0.051 +1.12", "Si5 -2.768 -0.051 -2.759 +1.12", "Si6 2.792 -0.012 2.798 +0.14", "Si7 2.792 -2.798 0.012 +0.14", "Si8 0.048 2.762 -2.762 +1.11", "Si9 0.005 -2.797 2.798 +0.14", "Si10 1.453 1.392 1.459 +0.13", "Si11 1.453 -1.459 -1.392 +0.13", "Si12 -1.398 -1.458 1.458 +0.13", "Si13 4.110 -1.393 1.393 +0.15", "Si14 1.386 -1.393 4.117 +0.15", "Si15 1.386 -4.117 1.393 +0.15", "Si16 -1.317 -1.389 -4.055 +0.38", "Si17 -1.317 4.055 1.389 +0.38", "Si18 1.385 4.055 -1.310 +0.38", "Si19 1.385 1.310 -4.055 +0.38", "Si20 -4.062 -1.391 -1.309 +0.38"]}, "references": {"Se_Si(0)": "One Se lies on a 4-fold site of Si, with 4 Si at 2.51 to 2.56 Å."}, "primitive_cell_Å": ["0.0000 2.7221 -2.7221", "-2.7221 -2.7221 0.0000", "0.0000 2.7221 2.7221"], "supercell_matrix": [[-3, -6, -3], [-3, 0, 3], [-3, 0, -3]], "nearest_image_Å": 16.3}, "run_times": ["r²SCAN relaxation in VASP, with core levels and a triplet's single point, 2 runs (216 to 217 atoms): 715 to 1,124 s each on 16 vCPUs (AMD EPYC).", "r²SCAN relaxation of the perfect cell in VASP, with core levels and Bader charges (216 atoms): 466 s on 16 vCPUs (AMD EPYC).", "r²SCAN single point in VASP, and its Bader charges in critic2 (216 atoms): 447 s on 16 vCPUs (Intel Xeon).", "r²SCAN single points without a core hole and with each, in VASP, from a semilocal warm-up, 3 runs (216 to 217 atoms): 488 to 1,393 s each on 16 vCPUs (AMD EPYC, Intel Xeon).", "HSE06 single point without a core hole, in VASP, from a semilocal warm-up, 3 runs (216 to 217 atoms): 1,047 to 1,251 s each on 16 vCPUs (AMD EPYC).", "HSE06 single point with a core hole, in VASP, from a semilocal warm-up, 4 runs (216 to 217 atoms): 870 to 1,474 s each on 16 vCPUs (AMD EPYC).", "PBEsol single points without a core hole and with each, in VASP, from a semilocal warm-up, 3 runs (216 to 217 atoms): 297 to 525 s each on 16 vCPUs (AMD EPYC).", "PBEsol single point without a core hole, in VASP, from a semilocal warm-up (216 atoms): 156 s on 16 vCPUs (AMD EPYC)."]}